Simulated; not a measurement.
{"formula": "LaY2MgC", "space_group": "P4/mmm", "property": "relaxed structure and formation energy", "method": {"name": "r²SCAN", "program": "dft", "known_error": "On alloys and other crystals with few anions or none in our tests, it missed measured formation enthalpies by 0.05 eV per atom and volumes by 1.5% on average. Its competing phases and elements may have used any of our builds. Put on one zero, their energies agreed within 0.13 meV per atom in nine of ten, but about one magnetic run in fifty ended in another state."}, "notes": ["A learned potential took the relaxation's first steps, and DFT finished it. No distortion of lower symmetry was looked for, except any that an order of spins or orbitals brings, so the crystal may be unstable against one.", "In our tests the cohesive energies of 22 transition metals missed by 0.4 eV per atom on average, and a compound carries its elements' errors in proportion.", "The states at the Fermi level are averaged over about 0.1 eV.", "Our list of phases has no other structure of this formula, so none was compared."], "structure": {"cell": {"a": 4.976, "c": 5.377}, "sites": [["La", "1a", 0, 0, 0], ["Y", "2e", 0, 0.5, 0.5], ["Mg", "1c", 0.5, 0.5, 0], ["C", "1b", 0, 0, 0.5]], "relaxed_in": "r²SCAN", "before_relaxation": {"source": "a calculated one from the Alexandria database", "space_group": "P4/mmm", "cell": {"a": 4.981, "c": 5.33}, "sites": [["La", "1a", 0, 0, 0], ["Y", "2e", 0, 0.5, 0.5], ["Mg", "1c", 0.5, 0.5, 0], ["C", "1b", 0, 0, 0.5]]}}, "values": {"formation_energy_eV_per_atom": -0.225, "energy_above_hull_meV_per_atom": 76, "cohesive_energy_eV_per_atom": 4.52, "band_gap_eV": 0.0, "states_at_fermi_level_per_eV_per_atom": 0.52, "unenhanced_sommerfeld_coefficient_mJ_per_K2_per_mol_of_atoms": 1.22, "density_g_per_cm3": 4.4, "volume_Å3_per_atom": 26.62, "magnetic_order": "antiferromagnetic", "kind_of_order_is_decided_in_this_method": true, "net_moment_μB_per_formula_unit": 0.0, "dimensions_of_bonding": 3, "is_polar": false, "nearest_neighbours_Å": {"Y–C": 2.49, "La–C": 2.69, "La–Mg": 3.52}, "neighbours": {"La": "2 C at 2.69 Å (180° apart), 4 Mg at 3.52 Å and 8 Y at 3.66 Å", "Y": "2 C at 2.49 Å (180° apart), 4 Y at 3.52 Å, 4 La at 3.66 Å and 4 Mg at 3.66 Å", "Mg": "4 La at 3.52 Å and 8 Y at 3.66 Å [cuboctahedron]", "C": "4 Y at 2.49 Å and 2 La at 2.69 Å [CY₄La₂ octahedron]"}, "lowest_mixture_of_other_formulas": [{"formula": "Y2C", "space_group": "R-3m", "share_of_atoms": 0.6, "formation_energy_eV_per_atom": -0.418, "structure_is_from": "the Materials Project"}, {"formula": "LaMg", "space_group": "Pm-3m", "share_of_atoms": 0.4, "formation_energy_eV_per_atom": null, "structure_is_from": "the Materials Project"}], "energy_above_that_mixture_meV_per_atom": 76}, "notes_on_the_results": {"notes": ["The hull is built from a list of measured and predicted phases of these elements, in the same method. Most of those were relaxed by a learned potential and then loosely by DFT, which in a few left the potential's cell as it was. Unlike the crystal, the competing phases and elements weren't searched for opposed orders of spins that no one atom holds, which could lower some of them.", "The formation energy is relative to double hcp La, hcp Y (ferromagnetic in r²SCAN, unlike the real metal; the moments lower that metal by about 40 meV per Y atom), hcp Mg and graphite.", "Each spin is spread over several atoms or lies between them. The spin density's absolute value adds up to 0.74 μB per formula unit, and the moments within atomic spheres, without their signs, to 0.07. The state that counts as parallel spins has a net moment of 0.63 μB per formula unit. DFT often gives a metal weak moments that the real one lacks, so this one's may not be real."]}, "run_times": {"relaxation_and_ground_state": ["r²SCAN single point, 11 runs: from 5 s (5 atoms, 320 k-points, light settings) to 27 s (5 atoms, 686 k-points, spin-polarised) on 4 vCPUs (AMD EPYC), summing to 2.5 min.", "r²SCAN single point (10 atoms, 200 k-points, spin-polarised, light settings): 11 s on 16 vCPUs (AMD EPYC).", "r²SCAN relaxation (5 atoms, 288 k-points, 5 steps): 9 s on 4 vCPUs (AMD EPYC).", "r²SCAN single point, 12 runs (spin-polarised): from 5 s (5 atoms, 128 k-points, light settings) to 4.1 min (10 atoms, 800 k-points) on 4 vCPUs (Intel Xeon), summing to 11 min.", "r²SCAN single point (10 atoms, 64 k-points, spin-polarised, light settings): 25 s on 4 vCPUs (Intel Xeon).", "r²SCAN relaxation (10 atoms, 7×7×7 k-mesh, spin-polarised, 4 steps): 92 s on 4 vCPUs (Intel Xeon).", "r²SCAN single point with band energies (10 atoms, 7×7×7 k-mesh, bands at 90 k-points, spin-polarised): 2.5 min on 4 vCPUs (Intel Xeon).", "Together these used 77 vCPU-minutes."]}}